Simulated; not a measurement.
{"formula": "C12H10Cl2N2Zn", "space_group": "P-1", "property": "Bader charges", "method": {"name": "r²SCAN+rVV10, with Bader's analysis of the density", "program": "our DFT code", "known_error": "In our tests on over 100 crystals, our DFT code's and VASP's mean charges of an element differed by 0.01 e in the median, and by about 0.3 e at most, in perchlorates, where our DFT code's match a calculation with all the electrons."}, "notes": ["Sites are numbered by element in the order of the structure's list, and are given only where an element's atoms differ by 0.05 e or more.", "A Bader charge is not an oxidation state: in a salt it's usually smaller, and in an alloy it also counts how the atoms share the space.", "Our own script averages the atoms' charges, and gives any maximum of the density on a bond between two like atoms of a non-metal or metalloid to those atoms.", "The remaining notes are on the crystal's structure and ground state.", "In a crystal of molecules, the gap in r²SCAN+rVV10 was typically 35 to 45% narrower than by G₀W₀ in our tests."], "structure": {"cell": {"a": 7.604, "b": 8.525, "c": 9.755, "alpha": 101.28, "beta": 101.26, "gamma": 98.56}, "sites": [["N", "2i", 0.1842, 0.0759, 0.3016], ["N", "2i", 0.2507, 0.9446, 0.0478], ["H", "2i", 0.1064, 0.5177, 0.3867], ["H", "2i", 0.1227, 0.3501, 0.5748], ["H", "2i", 0.1423, 0.3914, 0.1442], ["H", "2i", 0.1682, 0.067, 0.5083], ["H", "2i", 0.2205, 0.1633, 0.9865], ["H", "2i", 0.2753, 0.0539, 0.8025], ["H", "2i", 0.3297, 0.6582, 1.0133], ["H", "2i", 0.36, 0.8977, 0.5942], ["H", "2i", 0.4146, 0.5031, 0.8016], ["H", "2i", 0.4278, 0.6241, 0.591], ["Zn", "2i", 0.2184, 0.8456, 0.22], ["C", "2i", 0.1262, 0.393, 0.3633], ["C", "2i", 0.1344, 0.3016, 0.4665], ["C", "2i", 0.1477, 0.3239, 0.2278], ["C", "2i", 0.1615, 0.1422, 0.4304], ["C", "2i", 0.1798, 0.1657, 0.2015], ["C", "2i", 0.2187, 0.0907, 0.0665], ["C", "2i", 0.2955, 0.865, 0.9226], ["C", "2i", 0.3032, 0.933, 0.8036], ["C", "2i", 0.3358, 0.71, 0.9209], ["C", "2i", 0.3498, 0.8448, 0.6854], ["C", "2i", 0.383, 0.623, 0.8021], ["C", "2i", 0.3894, 0.6901, 0.6839], ["Cl", "2i", 0.0529, 0.3193, 0.8278], ["Cl", "2i", 0.4446, 0.7498, 0.3299]], "relaxed_in": "r²SCAN+rVV10", "starting_structure": "a measured one from the Crystallography Open Database"}, "values": {"mean_charges_e": {"N": -1.35, "H": 0.09, "Zn": 1.18, "C": 0.16, "Cl": -0.68}, "charges_of_unlike_sites_e": {"H1": 0.1, "H2": 0.11, "H3": 0.12, "H4": 0.09, "H5": 0.14, "H6": 0.08, "H7": 0.07, "H8": 0.07, "H9": 0.09, "H10": 0.07, "C1": 0.0, "C2": -0.01, "C3": 0.0, "C4": 0.57, "C5": 0.51, "C6": 0.67, "C7": 0.38, "C8": -0.04, "C9": -0.03, "C10": -0.03, "C11": -0.03, "C12": -0.05}, "mean_basin_volumes_Å3": {"N": 13.2, "H": 6.3, "Zn": 12.2, "C": 10.4, "Cl": 34.3}}, "ground_state": {"method": "r²SCAN+rVV10", "program": "our DFT code", "energy_above_hull_meV_per_atom": 205, "magnetic_order": "none"}, "run_times": {"this_property": ["Our DFT code, r²SCAN+rVV10 single point with Bader charges (54 atoms, 75 k-points): 24 s on 16 vCPUs (AMD EPYC)."]}}